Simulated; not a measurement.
{"formula": "NiSi4P4", "space_group": "P1", "property": "plasma frequency and Fermi velocity", "method": {"name": "r²SCAN", "program": "The DFT code and BoltzTraP2 26.3.1", "known_error": "In our tests on 28 metals, its plasma frequencies missed the measured ones by 13% in the median and were mostly too high, most of all in the magnets Fe and FeSn, at 1.7 and 2.6 times the measured."}, "notes": ["BoltzTraP2 interpolated the bands from 1977 irreducible k-points. The sums over the Fermi surface are at 300 K, without spin–orbit coupling. The plasma frequency is Drude's, unscreened. All electrons are taken to have one mean free path λ, which isn't calculated. Correlations that make electrons heavier are left out."], "caution": "Some of these results are doubtful; see the notes after them.", "structure": {"cell": {"a": 5.023, "b": 5.849, "c": 6.018, "alpha": 88.3, "beta": 72.04, "gamma": 65.53}, "sites": [["Ni", "1a", 0, 0, 0], ["Si", "1a", 0.2894, 0.3601, 0.3793], ["Si", "1a", 0.4159, 0.6386, 0.831], ["Si", "1a", 0.7201, 0.7757, 0.1909], ["Si", "1a", 0.9055, 1.0024, 0.6559], ["P", "1a", 0.2012, 0.0323, 0.2842], ["P", "1a", 0.41, 0.2869, 0.7075], ["P", "1a", 0.6647, 0.4176, 0.087], ["P", "1a", 0.8161, 0.6823, 0.5378]], "relaxed_in": "r²SCAN", "starting_structure": "a calculated one from the Alexandria database"}, "values": {"plasma_frequency_eV": 0.85, "rms_fermi_velocity_1e5_m_per_s": 2.62, "resistivity_times_mean_free_path_1e-16_ohm_m2": 186, "lowest_plasma_frequency_eV": 0.69, "highest_plasma_frequency_eV": 1.0, "resistivity_times_mean_free_path_along_best_axis_1e-16_ohm_m2": 149, "resistivity_times_mean_free_path_along_worst_axis_1e-16_ohm_m2": 259}, "ground_state": {"method": "r²SCAN", "program": "dft", "energy_above_hull_meV_per_atom": 83, "magnetic_order": "none"}, "notes_on_the_results": {"notes": ["The plasma frequency is 1.00 eV at 6° from the normal to the bc plane, 0.85 at 18° from [011] and 0.69 at 20° from [01−1], with a root mean square of 0.85. On their own k-mesh, these sums have 0.069 states per eV and atom at the Fermi level.", "The resistivity times λ is 149 × 10⁻¹⁶ Ω m² at 9° from the normal to the bc plane, 180 at 20° from [011] and 259 at 20° from [01−1], with a harmonic mean of 186.", "In this method it has few carriers, whose number rests on a slight overlap of the bands, so these figures are only rough.", "The remaining notes are on the crystal's structure and ground state.", "The crystal's relaxation moved far from the starting structure.", "The ground state's bands, in r²SCAN, touch or overlap only slightly, and that functional can close a real gap."]}, "run_times": {"this_property": ["r²SCAN single point with band energies, 5 runs (9 atoms, 324 k-points): from 14 s (bands at 253 k-points) to 32 s (bands at 1,977 k-points) on 16 vCPUs (AMD EPYC), summing to 1.8 min.", "BoltzTraP2, band interpolation and Boltzmann transport, 3 runs (9 atoms, 3 bands): from 3 s (253 irreducible k-points) to 12 s (1,977 irreducible k-points) on 4 vCPUs (AMD EPYC), summing to 19 s.", "Together these used 30 vCPU-minutes."]}}